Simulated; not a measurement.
{"formula": "C10H17Br2N3", "space_group": "P2_1", "property": "refractive index and optical absorption", "method": {"name": "r²SCAN+rVV10 by independent particles, moved to HSE06's gap, without excitons, local fields, phonons or spin–orbit coupling", "program": "dft", "known_error": "In our tests on three crystals of molecules or rare-gas atoms the refractive index was 6 to 9% too high, partly because their relaxed cells are denser than the measured ones."}, "notes": ["Local fields, which are strong in a molecule or a molecular ion, would lower the index most along its bonds, and can halve the birefringence.", "The onsets rest on HSE06's gap, which is too narrow in such crystals, and leave out excitons, which lower a real edge and so take back much of that error, or reverse it. In our two tests, that gap lay 0.3 and 0.4 eV above the measured edge of absorption.", "Coordinates of k are in the reciprocal axes of the conventional cell.", "The remaining notes are on the crystal's structure and ground state.", "In a crystal of molecules, the gap in r²SCAN+rVV10 was typically 35 to 45% narrower than by G₀W₀ in our tests."], "values": {"refractive_index_at_long_wavelengths": 1.72, "electronic_permittivity": 2.95, "refractive_index_at_589_nm": 1.76, "refractive_index_at_589_nm_by_polarisation": {"at 8° from c": 1.67, "along b": 1.76, "nearly perpendicular to the bc plane": 1.83}, "birefringence_at_long_wavelengths": 0.143, "birefringence_at_589_nm": 0.16, "abbe_number": 26, "onset_of_direct_absorption_at_1_per_μm_eV": 4.08, "onset_above_band_gap_eV": 0.08, "onset_of_direct_absorption_at_10_per_μm_eV": 4.08, "direct_absorption_at_589_nm_per_μm": 0, "efficiency_of_an_ideal_solar_cell_0.5_μm_thick_by_direct_absorption_percent": 0.0}, "structure": {"cell": {"a": 10.422, "b": 6.007, "c": 10.599, "beta": 107.21}, "sites": [["C", "2a", 0.0073, -0.024, 0.1161], ["C", "2a", 0.0329, 0.1727, 0.1914], ["C", "2a", 0.0718, 0.7774, 0.7816], ["C", "2a", 0.12, 0.3918, 0.9256], ["C", "2a", 0.2266, 0.5, 0.8936], ["C", "2a", 0.2792, 0.7717, 0.4376], ["C", "2a", 0.307, 0.8238, 0.7949], ["C", "2a", 0.3397, 0.7518, 0.6708], ["C", "2a", 0.3993, 0.9276, 0.487], ["C", "2a", 0.4452, 0.9019, 0.6389], ["H", "2a", 0.0613, 0.9311, 0.7258], ["H", "2a", 0.0895, 0.8919, 0.0925], ["H", "2a", 0.1331, 0.2412, 0.2273], ["H", "2a", 0.1446, 0.2399, 0.9827], ["H", "2a", 0.1571, 0.6313, 0.544], ["H", "2a", 0.1686, 0.915, 0.55], ["H", "2a", 0.2035, 0.8283, 0.3489], ["H", "2a", 0.2751, 0.9976, 0.7855], ["H", "2a", 0.3087, 0.6015, 0.4231], ["H", "2a", 0.3623, 0.2743, 0.9887], ["H", "2a", 0.3712, 0.5775, 0.6775], ["H", "2a", 0.3667, 0.0979, 0.4595], ["H", "2a", 0.397, 0.8118, 0.8793], ["H", "2a", 0.4292, 0.4658, 0.9016], ["H", "2a", 0.4493, 0.0636, 0.6873], ["H", "2a", 0.4769, 0.8871, 0.4408], ["H", "2a", 0.4564, 0.3244, 0.3226], ["N", "2a", 0.1995, 0.6947, 0.8243], ["N", "2a", 0.2207, 0.7667, 0.5501], ["N", "2a", 0.3495, 0.4147, 0.9318], ["Br", "2a", 0.1231, 0.2701, 0.5739], ["Br", "2a", 0.3614, 0.9659, 0.1334]], "relaxed_in": "r²SCAN+rVV10", "starting_structure": "a measured one from the Crystallography Open Database"}, "ground_state": {"method": "r²SCAN+rVV10", "program": "dft", "energy_above_hull_meV_per_atom": 139, "magnetic_order": "none"}, "notes_on_the_results": {"notes": ["Every transition is moved up by 0.80 eV, which makes the least direct gap 4.08 eV, as in HSE06. The band gap in HSE06 is 4.00 eV, and without phonons nothing is absorbed between the two.", "The transition across r²SCAN+rVV10's least direct gap, at a point near k = (0.07, 0.29, −0.02), is weak: its Kane energy 2|p|²/m is 0.19 eV, as a mean over polarisations. The first transition at that point whose mean Kane energy is 1 eV or more lies 2.22 eV higher. But absorption is strong just above that gap, so the transition across the least direct gap doesn't describe the edge.", "The polarisations' onsets lie close together: their spread, from where one reaches 1 per μm to where all do, is 0.02 eV.", "Up to 11 eV, the mean ε₂, smoothed by 0.1 eV, has 5 peaks, of which the lowest in energy and the most prominent are 1.5 at 4.2 eV, 1.3 at 5.3 eV, 2.6 at 6.4 eV and 2.2 at 7.4 eV.", "The remaining notes are on the crystal's structure and ground state.", "Its volume ends 6% smaller than in the measured structure from which it began. The calculation leaves out thermal and zero-point expansion."]}, "run_times": {"this_property": ["HSE06 single point with band energies (64 atoms, 12 k-points, bands at 8 k-points): 83 s on 16 vCPUs (Intel Xeon).", "r²SCAN+rVV10 single point with independent-particle optics (64 atoms, 32 k-points, 16-point k-mesh for the optics, 240 bands, k·p interpolation between the k-points): 42 s on 16 vCPUs (Intel Xeon).", "r²SCAN+rVV10 single point with independent-particle optics (64 atoms, 32 k-points, 1 k-point for the optics, 90 empty bands): 56 s on 16 vCPUs (Intel Xeon).", "Together these used 48 vCPU-minutes."]}}